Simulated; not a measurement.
{"formula": "ZrTiCu2", "space_group": "Fm-3m", "property": "magnetic moments under pressure", "method": {"name": "r²SCAN, from cells of slightly less and more volume with the shape and atoms relaxed, at 0 K", "program": "dft", "known_error": "In our tests of r²SCAN on three strongly magnetic metals, the net moment's fall with pressure was within 12% of the measured one in two of them, but three times too small in YFe₂, and in 29 crystals whose d ln m/d ln V was 1 or more, another meta-GGA found no magnetic order in half, and typically differed by a factor of two in the rest."}, "notes": ["The remaining notes are on the crystal's structure and ground state.", "r²SCAN can give a metal moments that are too large, or that the real one lacks, and can choose the wrong order."], "values": {"log_moment_slope_with_log_volume": 0.53, "hydrostatic_bulk_modulus_GPa": 129}, "structure": {"cell": {"a": 6.344}, "sites": [["Zr", "4a", 0, 0, 0], ["Ti", "4b", 0.5, 0.5, 0.5], ["Cu", "8c", 0.25, 0.25, 0.25]], "relaxed_in": "r²SCAN", "starting_structure": "a calculated one from the Alexandria database"}, "ground_state": {"method": "r²SCAN", "program": "dft", "energy_above_hull_meV_per_atom": 57, "magnetic_order": "ferromagnetic"}, "notes_on_the_results": {"notes": ["With 2% less and more volume (steps of 0.02 in ln V), and the shape and atoms relaxed, in the same magnetic order, the pressure changes by +2.69 and −2.47 GPa, which is a bulk modulus of 129 GPa.", "The integral of the spin density's size, which is 0.47 μB per atom, changes by −1.06% when squeezed and by +1.06% when stretched, so d ln m/d ln V is 0.53. The net moment changes by −0.018 and +0.018 μB per formula unit."]}, "run_times": {"this_property": ["r²SCAN relaxation in a fixed cell, 3 runs (4 atoms, 15×15×15 k-mesh, spin-polarised, 1 step): 8 to 12 s each on 16 vCPUs (Intel Xeon), summing to 30 s."]}}